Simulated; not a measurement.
{"formula": "BaAg2Sb2", "space_group": "P4/nmm", "property": "orbital make-up of the electronic states", "method": {"name": "r²SCAN+rVV10, with Löwdin's projections of the states", "program": "our DFT code", "known_error": "In our tests on 61 crystals, our DFT code and VASP agreed within 0.05 eV on a centre and 1 point on a share nine times in ten, but another choice of orbitals often changes a share by 10 to 60% of itself, and typically moves a centre by 0.1 eV, or by 0.3 for an early metal's d and 0.7 for a metal's p."}, "notes": ["Our DFT code projects the states on free atoms' orbitals, made orthogonal by Löwdin's method, and our own script averages over energy, so counts and shares are approximate.", "A shell's centre is the mean energy of the middle 80% of its filled states, over all its element's atoms, and its marks are the means around their 10% and 90% points. Its count includes its share of the bonds, so a formally empty shell has one too.", "Energies are from the Fermi level, and states are counted down to −12 eV, or −17 for Ba 5p, Sb 5s and Sb 5p. A shell may have gaps between its marks, so its centre is a mean and needn't be a level. Weight in a distant band can pull a mark far out, and the centre too.", "Densities of states are of both spins, and are converged to about 5%, except beside narrow peaks and in dips. Those at the Fermi level are averaged over about 0.1 eV, so beside a steep edge they take in its tail.", "The rest of the states lies in shells that aren't named, such as most elements' outer s, or in no orbital, as between the atoms. Most metals' empty p shells aren't projected on, so their neighbours' counts and shares take in part of that weight.", "The empty d shell of Ba is projected on for the shares, and not for the counts.", "The d shell of Ba is wide enough to take in part of the neighbours' states, so its weight at the Fermi level can be too high.", "These states are calculated without spin–orbit coupling, which would split Ba 5p and Sb 5p."], "values": {"filled_shells": {"Ba 5p": {"electrons_per_atom": 6.0, "centre_eV": -13.74, "lower_mark_eV": -13.8, "upper_mark_eV": -13.4}, "Ag 4d": {"electrons_per_atom": 9.8, "centre_eV": -4.91, "lower_mark_eV": -5.6, "upper_mark_eV": -3.7}, "Sb 5s": {"electrons_per_atom": 1.8, "centre_eV": -9.26, "lower_mark_eV": -10.7, "upper_mark_eV": -4.0}, "Sb 5p": {"electrons_per_atom": 4.1, "centre_eV": -2.63, "lower_mark_eV": -5.7, "upper_mark_eV": -0.6}}, "states_at_the_fermi_level_per_eV_per_atom": 0.33, "mean_states_per_eV_per_atom_in_ranges_from_the_fermi_level": {"−1.5 to 0 eV": 0.49, "−0.3 to 0 eV": 0.4, "0 to 0.3 eV": 0.26, "0 to 1.5 eV": 0.16}, "shares_at_the_fermi_level_percent": {"Sb 5p": 66, "Ba 5d": 14, "Ag 4d": 11, "Sb 5s": 4, "the rest": 5}, "states_at_the_fermi_level_per_eV_per_atom_of_its_element": {"Ba 5d": 0.22, "Ag 4d": 0.094, "Sb 5s": 0.029, "Sb 5p": 0.54}}, "structure": {"origin_choice": 2, "cell": {"a": 4.807, "c": 11.6}, "sites": [["Ba", "2c", 0.25, 0.25, 0.2419], ["Ag", "2a", 0.75, 0.25, 0], ["Ag", "2c", 0.25, 0.25, 0.6338], ["Sb", "2b", 0.75, 0.25, 0.5], ["Sb", "2c", 0.25, 0.25, 0.8682]], "relaxed_in": "r²SCAN+rVV10", "starting_structure": "a calculated one, made by putting other elements into a structure from the Materials Project or the Crystallography Open Database and relaxing it with the learned potential PET-OMat"}, "ground_state": {"method": "r²SCAN+rVV10", "program": "our DFT code", "energy_above_hull_meV_per_atom": 6, "magnetic_order": "none"}, "notes_on_the_results": {"notes": ["Within 1.5 eV of the Fermi level the density of states, per eV and atom and averaged over about 0.1 eV, is highest (0.66) at the lower end of that range. Within 1.5 eV of the Fermi level it is lowest (0.10) at +0.70 eV.", "The remaining notes are on the crystal's structure and ground state.", "The crystal's relaxation began in space group P2_1/m with 10 atoms in the primitive cell, and ended within 0.03 Å of the higher symmetry of space group P4/nmm.", "The crystal lies 6 meV per atom above another structure of this formula, one from our own calculations in space group C2/m."]}, "run_times": {"this_property": ["Our DFT code, r²SCAN+rVV10 single point with density of states, 2 runs (10 atoms, 192 k-points, 1,176-point k-mesh for the density of states): 44 to 52 s each on 16 vCPUs (AMD EPYC).", "Of these, the runs added for the analysis of the shells (methods run: r²SCAN+rVV10) used 12 vCPU-minutes.", "Of these, the runs added for the analysis of the Fermi level (methods run: r²SCAN+rVV10) used 14 vCPU-minutes.", "A calculation may also rest on runs that weren't added for it."]}}